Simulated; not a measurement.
{"series": "MoCl2* → MoCl* + Cl* on Mo(110)", "what_changes": "the layer that covers the face", "about": "These values are gathered from the members' own records, and the series may have further members that aren't given here. A pair of members is compared in the methods that have both. The methods disagree on it if two put it in opposite orders, each by more than any stated margin, and it's otherwise too close to tell if one is within that margin. Signs are counted likewise. A percentage is null where the mean size is within the margin. Agreement between methods doesn't show that they're right.", "quantities": [{"quantity": "the top above the reactants, in eV", "methods_and_checks": ["Plane-wave PAW DFT. rev-vdW-DF2 made the structures and vibrations, from starts that learned potentials proposed, and r²SCAN+rVV10, optB88-vdW and RPBE are single points on those structures. optB88-vdW is close kin to rev-vdW-DF2, so their agreement shows little. RPBE has no dispersion, so it binds large fragments too weakly, to the slab and to each other. A star marks what is adsorbed. Energies are electronic, with no zero-point energy unless they say so. PET-MAD ran with D3 dispersion. A covered cell keeps its whole layer, and no barrier to getting through that is counted. Against 15 barriers of small molecules on Ru, Rh, Ir and NiAl, derived from measurements (three are those of functionals that match molecular beams, one of them RPBE), the mean absolute error was 0.41 eV (46% of the mean size) in rev-vdW-DF2, 0.50 (55%) in r²SCAN+rVV10, 0.35 (39%) in optB88-vdW and 0.16 (18%) in RPBE. On average rev-vdW-DF2 put the 7 from the gas 0.56 eV (77%) too low, the 5 splittings on the surface 0.29 eV (31%) too low and the 3 recombinations 0.28 eV (22%) too high. In rev-vdW-DF2, 29 differences between them of over 0.2 eV (0.87 on average) were 58% off, and 86% had the right sign. So rev-vdW-DF2 missed our pass mark (0.2 eV and 25%, with differences under 50% off and 85% right in sign). RPBE met it. Trends between faces are barely tested. No measured case had a halogen, a precursor or a large ligand, or was on Mo or a silicide. That check is of clean faces. Among spectators only two values were checked, water's binding among O on Ru and CO's barrier to burning among O on Rh (with 0.44 of a layer, against the measured 0.5), and the mean absolute error was 0.18 eV (20% of the mean size) in rev-vdW-DF2, 0.33 (37%) in r²SCAN+rVV10, 0.18 (21%) in optB88-vdW and 0.27 (30%) in RPBE. These are too few for a pass."], "members": [{"member": "none", "rev-vdW-DF2": 0.38, "r²SCAN+rVV10": 0.35, "optB88-vdW": 0.4, "RPBE": 0.49}, {"member": "C*, 6 in the cell, or 5.3 a nm²", "note": "Its own record lists doubts. ", "rev-vdW-DF2": 0.15, "r²SCAN+rVV10": 0.03, "optB88-vdW": 0.27, "RPBE": 0.02}, {"member": "I*, 7 in the cell, or 6.2 a nm²", "rev-vdW-DF2": 0.44, "r²SCAN+rVV10": 0.37, "optB88-vdW": 0.43, "RPBE": 0.42}, {"member": "Cl*, 8 in the cell, or 7.1 a nm²", "note": "Its own record lists doubts. ", "rev-vdW-DF2": 0.56, "r²SCAN+rVV10": 0.53, "optB88-vdW": 0.6, "RPBE": 0.56}, {"member": "N*, 8 in the cell, or 7.1 a nm²", "note": "Its own record lists doubts. ", "rev-vdW-DF2": 0.01, "r²SCAN+rVV10": 0.01, "optB88-vdW": 0.01, "RPBE": 0.01}], "agreement": {"margin": 0.05, "all methods but RPBE": {"on_each_member's_sign": {"agree": 3, "disagree": 0, "too_close_to_tell": 2}, "on_each_pair's_order": {"agree": 8, "disagree": 0, "too_close_to_tell": 2}}, "all methods": {"on_each_member's_sign": {"agree": 3, "disagree": 0, "too_close_to_tell": 2}, "on_each_pair's_order": {"agree": 8, "disagree": 1, "too_close_to_tell": 1}}, "r²SCAN+rVV10 against rev-vdW-DF2": {"on_each_member's_sign": {"agree": 3, "disagree": 0, "too_close_to_tell": 2}, "on_each_pair's_order": {"agree": 8, "disagree": 0, "too_close_to_tell": 2}, "mean_difference": -0.05, "mean_absolute_difference_as_percent_of_the_mean_size": 16.2, "mean_absolute_difference_in_changes_between_members_as_percent_of_their_mean_size": 20.1}, "optB88-vdW against rev-vdW-DF2": {"on_each_member's_sign": {"agree": 4, "disagree": 0, "too_close_to_tell": 1}, "on_each_pair's_order": {"agree": 9, "disagree": 0, "too_close_to_tell": 1}, "mean_difference": 0.034, "mean_absolute_difference_as_percent_of_the_mean_size": 12.3, "mean_absolute_difference_in_changes_between_members_as_percent_of_their_mean_size": 21.6}, "RPBE against rev-vdW-DF2": {"on_each_member's_sign": {"agree": 3, "disagree": 0, "too_close_to_tell": 2}, "on_each_pair's_order": {"agree": 8, "disagree": 1, "too_close_to_tell": 1}, "mean_difference": -0.008, "mean_absolute_difference_as_percent_of_the_mean_size": 16.9, "mean_absolute_difference_in_changes_between_members_as_percent_of_their_mean_size": 36.0}}}]}